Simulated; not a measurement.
{"series": "Selective deposition: each precursor, with no inhibitor, on two surfaces. The first is bare Ru(0001), and the second is hydroxylated wurtzite ZnO(0001), with 5.6 bridging OH per nm²", "what_changes": "the precursor", "about": "These values are gathered from the members' own records, and the series may have further members that aren't given here. A pair of members is compared in the methods that have both. The methods disagree on it if two put it in opposite orders, each by more than any stated margin, and it's otherwise too close to tell if one is within that margin. Signs are counted likewise. A percentage is null where the mean size is within the margin. Agreement between methods doesn't show that they're right.", "quantities": [{"quantity": "the precursor's binding energy on the first clean surface less that on the second, in eV, which is negative where the first binds it more strongly", "methods_and_checks": ["Plane-wave PAW DFT, on periodic slabs. Learned potentials quenched any glass and proposed the poses and paths, and r²SCAN+rVV10 refined the lowest, so it gives the structures, bond lengths and charges. The other functionals' energies are single points on those structures, with hybrids only where the slab has a gap. A lower pose or path may exist, and only a few sorts of first reaction were searched. This method's transition states missed our check against measurements: r²SCAN+rVV10 put 18 of 19, mostly of small molecules on silicon and metals, lower against the gas than experiments do, and was off by 0.38 eV on average (76% of their mean size, or 3.7 decades in a rate at 250 °C), and rev-vdW-DF2 by 0.30 eV (59%). A second check judged r²SCAN+rVV10's mean errors by pass marks that we fixed beforehand. Its measurements are mostly of small molecules, and its desorptions mostly of weakly bound ones, near 200 K. The 55 free-energy barriers to desorption from metals were 22% off, mostly too high, which passes, but is no better than guessing one value for all (rev-vdW-DF2 was 30% off, mostly too low, and misses). Without Au and Ag r²SCAN+rVV10's error is 32%, which would miss. The 31 on bare oxides and graphite were 18% off, which passes (rev-vdW-DF2 was 29% off, and misses). The 20 prefactors of desorption were 1.5 decades off, mostly too high, which only just passes, but is no better than guessing one value for all. The 16 free-energy barriers to a first reaction on metals were 26% off, mostly too low, which misses (rev-vdW-DF2 was 26% off, mostly too low, and misses). The 14 free-energy barriers to a layer's decomposition on metals were 51% off, mostly too high, which misses, and is no better than guessing one value for all (rev-vdW-DF2 was 50% off, and misses). The worst was four times too high, in a perfect layer that left its fragments no free site, and 3 more layers gave no value. The 10 chances that a precursor reacts at a collision were 4.2 decades off, too high in 8, which misses, and is no better than guessing one value for all (rev-vdW-DF2 was 4.0 decades off, too high in 8, and misses). About half of those references are our estimates from the dose that saturates a face, whereas the calculation is for its best site. The 12 chances that H₂ or CH₄ reacts at a collision with a metal were 1.6 decades off, too high in 12, which passes (rev-vdW-DF2 was 1.0 decades off, too high in 10, and passes). The 43 full layers' densities were 27% off, which misses. On metals the outcome was right for 42 of 43 molecules that react on heating, and 18 of 27 that leave whole, which misses. Another 5 of its slowest cases hadn't ended. No rate was checked for a precursor of Mo, Ru or Hf, on a native oxide, or for any precursor on a layer. These are calculated steps on ideal slabs, and no forecast of whether or where a film grows, even where the methods agree. A rule that we built on such steps called 22 of 50 published cases of selective deposition rightly (44%), where always saying “no selectivity” gets 25."], "members": [{"member": "Ru(EtCp)₂ [bis(ethylcyclopentadienyl)ruthenium]", "note": "Its binding on Ru(0001) has these doubts. The bound molecule comes within 2.3 Å of its periodic image, so its energy includes that contact. The bound molecule has a bond far longer than in the gas (Ru–C, by 114%), so it's only loosely called whole. Its binding, and the barriers that count from it, are those of a molecule that has already opened or partly come apart.", "r²SCAN+rVV10": -1.99, "rev-vdW-DF2": -1.85, "optB88-vdW": -1.43}, {"member": "Ru(dmbd)(CO)₃ [tricarbonyl(2,3-dimethylbutadiene)ruthenium]", "note": "Its binding on ZnO has these doubts. D3's coefficients for Ru switch near these structures, by a step of about 0.11 eV for each such atom, so HSE06-D3(BJ)'s values are less sure.", "r²SCAN+rVV10": -3.29, "rev-vdW-DF2": -2.89, "optB88-vdW": -2.36}, {"member": "Ru(tmm)(CO)₃ [tricarbonyl(trimethylenemethane)ruthenium]", "note": "Its binding on Ru(0001) has these doubts. The bound molecule has a bond far longer than in the gas (Ru–C, by 61%), so it's only loosely called whole. Its binding, and the barriers that count from it, are those of a molecule that has already opened or partly come apart. Its binding on ZnO has these doubts. The face has rearranged under the bound molecule, in that 1 of its Zn–O bonds parted. The binding includes that, and no barrier to it was searched for.", "r²SCAN+rVV10": -3.48, "rev-vdW-DF2": -3.08, "optB88-vdW": -2.51}, {"member": "RuO₄ [ruthenium tetroxide]", "note": "Its binding on Ru(0001) has these doubts. The search for poses also met a reacted state (RuO₄ → RuO₂* + O* + O*) at about -6.7 eV in r²SCAN+rVV10, below the bound molecule and every product on the surface that is given. No path to it is given, so the molecule may be held more firmly than these values and rates suggest. One of its paths starts from a minimum at about -5.3 eV in r²SCAN+rVV10, which lies below the bound molecule but wasn't counted as whole. A molecule that settles there is held more firmly, and may face higher barriers, than is given. Its binding on ZnO has these doubts. The face has rearranged under the bound molecule, in that 4 of its Zn–O bonds parted. The binding includes that, and no barrier to it was searched for.", "r²SCAN+rVV10": -3.59, "rev-vdW-DF2": -3.16, "optB88-vdW": -3.08}]}]}